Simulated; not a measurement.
{"formula": "LaRhSn5", "space_group": "P4/mmm", "property": "relaxed structure and formation energy", "method": {"name": "r²SCAN", "program": "dft", "known_error": "On alloys and other crystals with few anions or none in our tests, it missed measured formation enthalpies by 0.05 eV per atom and volumes by 1.5% on average. Its competing phases and elements may have used any of our builds. Put on one zero, their energies agreed within 0.13 meV per atom in nine of ten, but about one magnetic run in fifty ended in another state."}, "notes": ["A learned potential took the relaxation's first steps, and DFT finished it. No distortion of lower symmetry was looked for, except any that an order of spins or orbitals brings, so the crystal may be unstable against one.", "The values with spin–orbit coupling rest on a further run, with no atom moved. All the others leave it out.", "The hull is built from a list of measured and predicted phases of these elements, in the same method. Most of those were relaxed by a learned potential and then loosely by DFT, which in a few left the potential's cell as it was.", "In our tests the cohesive energies of 22 transition metals missed by 0.4 eV per atom on average, and a compound carries its elements' errors in proportion.", "The states at the Fermi level are averaged over about 0.1 eV.", "A label such as Sn1 counts that element's sites, in the structure's order.", "The formation energy is relative to double hcp La, fcc Rh and grey Sn.", "Our list of phases has no other structure of this formula, so none was compared.", "r²SCAN puts grey tin, the reference for Sn, about 0.1 eV per atom too far below white tin, the metal (against the real difference in Mehl et al., arXiv:2010.07168). So a metal's formation energy can be about 0.1 eV too high for each Sn atom, as our fit to measured intermetallics also finds, with a wide scatter. That changes its energy above the hull only where elemental Sn is a competing phase."], "structure": {"cell": {"a": 4.71, "c": 7.824}, "sites": [["La", "1a", 0, 0, 0], ["Rh", "1b", 0, 0, 0.5], ["Sn", "1c", 0.5, 0.5, 0], ["Sn", "4i", 0, 0.5, 0.3083]], "relaxed_in": "r²SCAN", "before_relaxation": {"source": "a calculated one from the Alexandria database", "space_group": "P4/mmm", "cell": {"a": 4.742, "c": 7.835}, "sites": [["La", "1a", 0, 0, 0], ["Rh", "1b", 0, 0, 0.5], ["Sn", "1c", 0.5, 0.5, 0], ["Sn", "4i", 0, 0.5, 0.306]]}}, "values": {"formation_energy_eV_per_atom": -0.441, "energy_above_hull_meV_per_atom": 79, "cohesive_energy_eV_per_atom": 4.11, "band_gap_eV": 0.0, "states_at_fermi_level_per_eV_per_atom": 0.55, "unenhanced_sommerfeld_coefficient_mJ_per_K2_per_mol_of_atoms": 1.3, "density_g_per_cm3": 7.99, "volume_Å3_per_atom": 24.79, "magnetic_order": "none", "formation_energy_with_spin_orbit_eV_per_atom": -0.438, "band_gap_with_spin_orbit_eV": 0.0, "states_at_fermi_level_with_spin_orbit_per_eV_per_atom": 0.55, "dimensions_of_bonding": 3, "is_polar": false, "nearest_neighbours_Å": {"Rh–Sn": 2.79, "La–Sn": 3.33}, "neighbours": {"La": "12 Sn (4 at 3.33 and 8 at 3.37 Å) [cuboctahedron]", "Rh": "8 Sn at 2.79 Å [cube]", "Sn1": "4 La at 3.33 Å and 8 Sn at 3.37 Å [cuboctahedron]", "Sn2": "2 Rh at 2.79 Å, 7 Sn (1 at 3.00, 4 at 3.33 and 2 at 3.37 Å) and 2 La at 3.37 Å"}, "shortest_distances_of_other_pairs_Å": {"La–Rh": 3.91}, "lowest_mixture_of_other_formulas": [{"formula": "La3Rh4Sn13", "space_group": "Pm-3n", "share_of_atoms": 0.714, "formation_energy_eV_per_atom": -0.616, "structure_is_from": "the Materials Project"}, {"formula": "Sn", "share_of_atoms": 0.161}, {"formula": "La2Sn5", "space_group": "Cmmm", "share_of_atoms": 0.125, "formation_energy_eV_per_atom": -0.641, "structure_is_from": "the Materials Project"}], "energy_above_that_mixture_meV_per_atom": 79}, "notes_on_the_results": {"notes": ["No lower state came from starting with parallel or opposed spins."]}, "run_times": {"relaxation_and_ground_state": ["The learned potential PET-MAD, first guess at the structure, which DFT may not use (7 atoms): 12 s on 4 vCPUs (AMD EPYC).", "r²SCAN single point, 9 runs: from 8 s (7 atoms, 192 k-points, light settings) to 25 s (14 atoms, 128 k-points, spin-polarised, light settings) on 4 vCPUs (AMD EPYC), summing to 2.2 min.", "r²SCAN single point (14 atoms, 96 k-points, spin-polarised, light settings): 9 s on 16 vCPUs (AMD EPYC).", "r²SCAN relaxation (7 atoms, 216 k-points, 5 steps): 12 s on 4 vCPUs (AMD EPYC).", "r²SCAN relaxation (7 atoms, 512 k-points, 4 steps): 7 s on 16 vCPUs (AMD EPYC).", "r²SCAN single point with band energies (7 atoms, 294 k-points, bands at 144 k-points): 18 s on 4 vCPUs (AMD EPYC).", "r²SCAN single point with density of states (7 atoms, 108 k-points, 864-point k-mesh for the density of states): 13 s on 4 vCPUs (AMD EPYC).", "r²SCAN+SOC single point with density of states (7 atoms, 108 k-points, 864-point k-mesh for the density of states): 14 s on 16 vCPUs (AMD EPYC).", "Together these used 20 vCPU-minutes."]}}